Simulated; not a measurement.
{"what": "Decomposition of Ru(CH2CHCHCH2)(CO)3 in the gas", "formula": "RuC7H6O3", "about": "The first step by which one uncharged molecule falls into two, in the gas, which competes with atomic layer deposition. Routes of several steps, chains of radicals, reactions between molecules and those on surfaces weren't searched, and any of them can be far faster. The molecule is a precursor, a co-reactant or a possible by-product of a cycle that deposits a conductor, and may never have been made. Formulas show which atoms are joined, and no multiple bonds.", "method": {"program": "The DFT code, in Gaussian basis sets, with all electrons and scalar relativity (X2C), but for the values that are marked as in plane waves.", "search": "The learned potential OrbMol-v2 searched each species' shapes, conformers and spins. It also ranked the breaking of every bond outside a ring, and the usual eliminations, in which an atom or group moves through a ring of up to six to another that then leaves. It sought the saddles of up to six with low products. DFT followed the loss of each ligand from a metal, and what the potential found likeliest of the rest. Retro-ene steps, those that break two bonds of a ring, and most within one alkyl group weren't searched.", "structures": "The lowest few forms of each low spin, and the saddles, were relaxed in PBE0-D3(BJ), which also gave the harmonic vibrations. That used x2c-TZVPPall on C and H, and the energies' basis on other atoms.", "energies": "Single points on those structures, each with a search for lower electronic states, in x2c-TZVPPall (quadruple zeta from K on) with added diffuse functions, and with no counterpoise correction. Open shells are unrestricted, and so is a singlet where that lowers it. Each species has the spin that is lowest in ωB97M-V, which is the main method, and a saddle has the molecule's. ωB97M(2) is a double hybrid, which can fail badly for a partly filled d shell.", "CCSD(T)": "On restricted Hartree–Fock orbitals, in x2c-TZVPPall, plus MP2's change on going to x2c-QZVPPall with added diffuse functions. Hf to Hg instead have cc-pwCVTZ-PP and cc-pwCVQZ-PP, with core potentials. The valence is correlated, with any shells just under it. It isn't extrapolated to a complete basis.", "plane_waves": "Four functionals that are used on metals' surfaces are shown for comparison, and enter no rate. They are PAW single points on the same structures and spins, with 10 Å or more between periodic images, and cutoffs centred on 510 or 570 eV. RPBE has no dispersion, and optB88-vdW is close kin to rev-vdW-DF2, so their agreement shows little.", "thermal_terms": "An ideal gas of rigid rotors with unscaled harmonic vibrations, in one conformer. The entropy of modes under about 100 cm⁻¹ is damped by Grimme's formula. All the methods share these terms, and the spin–orbit shift.", "charges_and_bond_orders": "Intrinsic charges come from the DFT code's own form of intrinsic atomic orbitals, and bond orders are Wiberg–Mayer indices in similar orbitals.", "rates": "A channel with a saddle has transition-state theory's rate, with no tunnelling. One without is a rough ceiling, as no path was calculated: the equilibrium constant, times the rate at which its products would rejoin at every collision of hard spheres 5 Å across. That ceiling and kT/h cap every channel. A barrier to rejoining, a change of spin or the need to line up can make the real rate lower by powers of ten. Each is then slowed to 100 Pa of N2 by Lindemann and Hinshelwood's formula, with strong collisions and harmonic states. They're forward rates alone, and an error of 10 kJ/mol changes one 8-fold at 300 °C. The shared entropies' error can be tenfold too, and isn't in the spread."}, "check_against_measurements": "On 25 measured binding enthalpies of neutral ligands (mostly CO on transition metals, and amines and ethers on group 13), ωB97M-V is off by a mean of 13 kJ/mol (12%), and misses the marks that were set beforehand. Against 5 measured rates of silanes' and aluminium alkyls' eliminations at high pressure, the rates were off by a mean factor of 18.1 in ωB97M-V, 19.8 in PBE0-D3(BJ) and 86.0 in r²SCAN-D4. As free-energy barriers, in ωB97M-V, 8 differences between them of over 0.2 eV (0.68 on average) were 29% off, and 100% had the right sign. So ωB97M-V missed our pass mark (tenfold, with differences under 50% off and 85% right in sign). No transition metal's rate was checked, nor the slowing at low pressure.", "searched": {"starts_of_the_molecule": 34, "channels_ranked_by_the_learned_potential": 6, "saddles_sought": 0, "saddles_that_it_found": 0}, "channels": [{"reaction": "Ru(CH2CHCHCH2)(CO)3 → Ru(CH2CHCHCH2)(CO)2 + CO", "how": "a ligand leaves the metal", "products_less_the_molecule": {"enthalpy_at_298_K_kJ_per_mol": {"ωB97M-V": 159.5, "PBE0-D3(BJ)": 178.7, "r²SCAN-D4": 183.2, "ωB97M(2)": 174.8, "CCSD(T)": 163.7}, "agreement": "They agree on its sign, and span 24 kJ/mol, or 15% of ωB97M-V's.", "the_same_in_plane_waves": {"rev-vdW-DF2": 177.0, "r²SCAN+rVV10": 186.2, "optB88-vdW": 172.2, "RPBE": 145.2}, "spin–orbit_shift_within_those_kJ_per_mol (self-consistent two-component PBE0's)": -0.2, "PBE0-D3(BJ)_entropy_at_298_K_and_1_bar_J_per_mol_K": 163}, "ceiling_on_the_forward_rate_at_300_°C": {"log10_per_s_in_100_Pa_of_N2": {"ωB97M-V": 3.8, "PBE0-D3(BJ)": 2.2, "r²SCAN-D4": 1.8, "ωB97M(2)": 2.5, "CCSD(T)": 3.5}, "in_ωB97M-V": {"at_high_pressure": {"log10_per_s": 3.9, "Arrhenius_energy_kJ_per_mol": 159, "log10_of_the_prefactor_per_s": 18.4}, "log10_of_the_share_of_10_Pa_of_this_reactant_that_this_step_alone_would_split_at_equilibrium": -1.0}}}, {"reaction": "Ru(CH2CHCHCH2)(CO)3 → Ru(CO)3 + CH2CHCHCH2", "how": "a ligand leaves the metal", "products_less_the_molecule": {"enthalpy_at_298_K_kJ_per_mol": {"ωB97M-V": 273.9, "PBE0-D3(BJ)": 271.8, "r²SCAN-D4": 270.3, "ωB97M(2)": 303.3, "CCSD(T)": 281.2}, "agreement": "They agree on its sign, and span 33 kJ/mol, or 12% of ωB97M-V's.", "the_same_in_plane_waves": {"rev-vdW-DF2": 257.3, "r²SCAN+rVV10": 280.2, "optB88-vdW": 247.1, "RPBE": 192.7}, "spin–orbit_shift_within_those_kJ_per_mol (self-consistent two-component PBE0's)": -0.1, "PBE0-D3(BJ)_entropy_at_298_K_and_1_bar_J_per_mol_K": 204}, "ceiling_on_the_forward_rate_at_300_°C": {"log10_per_s_in_100_Pa_of_N2": {"ωB97M-V": -4.4, "PBE0-D3(BJ)": -4.2, "r²SCAN-D4": -4.1, "ωB97M(2)": -7.1, "CCSD(T)": -5.1}, "in_ωB97M-V": {"at_high_pressure": {"log10_per_s": -4.4, "Arrhenius_energy_kJ_per_mol": 273, "log10_of_the_prefactor_per_s": 20.4}, "log10_of_the_share_of_10_Pa_of_this_reactant_that_this_step_alone_would_split_at_equilibrium": -5.1}}}], "these_channels_together": {"conditions": "10 Pa of the vapour in 100 Pa of N2. In ωB97M-V at 300 °C the fastest is Ru(CH2CHCHCH2)(CO)3 → Ru(CH2CHCHCH2)(CO)2 + CO, which has only a ceiling. It's for single molecules, with no oligomer counted.", "fastest_of_them_at_300_°C": "the same in every method", "log10_of_the_ceiling_on_the_forward_rate_per_s": {"100 °C": {"ωB97M-V": -3.8, "PBE0-D3(BJ)": -6.5, "r²SCAN-D4": -7.2, "ωB97M(2)": -6.0, "CCSD(T)": -4.4}, "200 °C": {"ωB97M-V": 0.9, "PBE0-D3(BJ)": -1.2, "r²SCAN-D4": -1.7, "ωB97M(2)": -0.8, "CCSD(T)": 0.4}, "300 °C": {"ωB97M-V": 3.8, "PBE0-D3(BJ)": 2.2, "r²SCAN-D4": 1.8, "ωB97M(2)": 2.5, "CCSD(T)": 3.5}, "400 °C": {"ωB97M-V": 5.4, "PBE0-D3(BJ)": 4.4, "r²SCAN-D4": 4.1, "ωB97M(2)": 4.7, "CCSD(T)": 5.2}}, "spread_across_methods_in_powers_of_ten": {"100 °C": 3.3, "200 °C": 2.6, "300 °C": 2.0, "400 °C": 1.2}, "°C_at_which_the_ceiling_on_the_forward_rate_reaches_0.01_per_s": {"ωB97M-V": 135, "PBE0-D3(BJ)": 180, "r²SCAN-D4": 195, "ωB97M(2)": 170, "CCSD(T)": 145}, "°C_at_which_Ru(CH2CHCHCH2)(CO)3 → Ru(CH2CHCHCH2)(CO)2 + CO_alone_would_split_1%_of_10_Pa_of_its_reactant_at_equilibrium": {"ωB97M-V": 230, "PBE0-D3(BJ)": 290, "r²SCAN-D4": 300, "ωB97M(2)": 275, "CCSD(T)": 240}}, "species": [{"species": "Ru(CH2CHCHCH2)(CO)3", "spin_in_ωB97M-V": "singlet", "spins_relaxed_in_DFT": ["singlet"], "in_PBE0-D3(BJ)": {"ligands": [{"ligand": "CH2CHCHCH2", "count": 1, "distances_Å": {"Ru–C": [2.184, 2.184, 2.201, 2.201]}, "summed_bond_order": 1.52, "intrinsic_charge_e": -0.39}, {"ligand": "CO", "count": 3, "distances_Å": {"Ru–C": [1.912]}, "summed_bond_order": 0.89, "intrinsic_charge_e": -0.09}], "centre's_charge_e": {"intrinsic": 0.65, "Bader": 0.78}, "dipole_moment_D": 2.21, "highest_filled_level_eV": -6.74, "orbital_gap_eV": 5.92, "zero_point_energy_kJ_per_mol": 300.1, "entropy_at_298_K_J_per_mol_K": 438, "atoms_Å": "Ru 0.000 0.000 0.000; C -0.751 2.021 0.442; H -1.599 2.223 -0.201; H -0.058 2.848 0.531; C -0.921 1.185 1.586; H -0.402 1.370 2.518; C -1.660 -0.006 1.418; H -1.706 -0.730 2.222; C -2.180 -0.280 0.118; H -2.610 -1.260 -0.048; H -2.661 0.513 -0.442; C 1.813 0.452 0.405; O 2.887 0.747 0.647; C 0.370 -1.875 0.080; O 0.568 -2.995 0.124; C 0.079 0.217 -1.896; O 0.077 0.375 -3.023"}}, {"species": "Ru(CH2CHCHCH2)(CO)2", "spin_in_ωB97M-V": "singlet", "spins_relaxed_in_DFT": ["singlet"], "in_PBE0-D3(BJ)": {"ligands": [{"ligand": "CH2CHCHCH2", "count": 1, "distances_Å": {"Ru–C": [2.085, 2.157, 2.204, 2.239]}, "summed_bond_order": 1.78, "intrinsic_charge_e": -0.33}, {"ligand": "CO", "count": 1, "distances_Å": {"Ru–C": [1.887]}, "summed_bond_order": 1.0, "intrinsic_charge_e": -0.1}, {"ligand": "CO", "count": 1, "distances_Å": {"Ru–C": [1.871]}, "summed_bond_order": 1.07, "intrinsic_charge_e": -0.1}], "centre's_charge_e": {"intrinsic": 0.53, "Bader": 0.69}, "atoms_Å": "Ru 0.000 0.000 0.000; C 0.241 -1.599 -1.315; H -0.725 -2.038 -1.548; H 0.866 -1.465 -2.191; C 0.900 -1.959 -0.084; H 1.965 -2.138 -0.019; C 0.114 -1.916 1.084; H 0.625 -1.966 2.041; C -1.246 -1.539 1.045; H -1.748 -1.364 1.988; H -1.893 -1.879 0.244; C -1.443 1.028 -0.650; O -2.337 1.526 -1.160; C 1.298 1.006 -0.897; O 2.102 1.602 -1.451"}}, {"species": "CO", "spin_in_ωB97M-V": "singlet", "in_PBE0-D3(BJ)": {"bond_lengths_Å": {"C–O": [1.12]}, "atoms_Å": "C 0.000 0.000 0.000; O -1.112 0.001 -0.160"}}, {"species": "Ru(CO)3", "spin_in_ωB97M-V": "singlet", "spins_relaxed_in_DFT": ["singlet", "triplet"], "other_low_spins'_electronic_energies_over_it_kJ_per_mol": {"triplet": {"ωB97M-V": 30.9, "PBE0-D3(BJ)": 32.8, "r²SCAN-D4": 33.7, "ωB97M(2)": 53.0}}, "in_PBE0-D3(BJ)": {"ligands": [{"ligand": "CO", "count": 1, "distances_Å": {"Ru–C": [1.799]}, "summed_bond_order": 1.38, "intrinsic_charge_e": 0.01}, {"ligand": "CO", "count": 2, "distances_Å": {"Ru–C": [1.917]}, "summed_bond_order": 0.94, "intrinsic_charge_e": -0.09}], "centre's_charge_e": {"intrinsic": 0.17, "Bader": 0.53}, "atoms_Å": "Ru 0.000 0.000 0.000; C 1.602 0.596 0.563; O 2.620 0.991 0.909; C 0.914 -1.406 -0.930; O 1.481 -2.322 -1.303; C -0.750 0.625 1.651; O -1.107 0.837 2.713"}}, {"species": "CH2CHCHCH2", "spin_in_ωB97M-V": "singlet", "in_PBE0-D3(BJ)": {"bond_lengths_Å": {"C–H": [1.08, 1.09], "C–C": [1.33, 1.45]}, "atoms_Å": "C 0.000 0.000 0.000; H -0.513 0.907 0.292; H 0.937 0.111 -0.536; C -0.493 -1.204 0.284; H -1.434 -1.285 0.823; C 0.150 -2.450 -0.082; H 1.091 -2.369 -0.620; C -0.343 -3.654 0.203; H -1.278 -3.766 0.740; H 0.170 -4.561 -0.090"}}], "relaxed_again_in_plane_waves": {"method": "From the same search, relaxed in rev-vdW-DF2 with the spin held, and with vibrations by finite differences. Its entropy is harmonic, at 1 bar, with softer modes raised to 50 cm⁻¹.", "species": [{"species": "Ru(CH2CHCHCH2)(CO)3", "in_rev-vdW-DF2": {"spin": "singlet", "entropy_at_298_K_J_per_mol_K": 458, "wavenumbers_cm⁻¹_(imaginary_as_negative)": "69 70 74 79 97 100 339 345 370 396 417 440 446 460 473 474 483 521 556 568 657 770 772 874 887 914 939 949 1032 1045 1155 1186 1358 1434 1454 1466 1975 1985 2045 3041 3044 3079 3092 3122 3122"}}]}, "run_times": ["search over shapes, conformers and spins, with the learned potential OrbMol-v2, 5 runs (2 to 17 atoms): 9 to 101 s each on 4 vCPUs (AMD EPYC, Intel Xeon).", "rev-vdW-DF2 relaxations and vibrations in plane waves, in the DFT code (17 atoms): 1,187 s on 8 vCPUs (AMD EPYC).", "single points in four functionals in plane waves, in the DFT code, 6 runs (2 to 17 atoms): 57 to 171 s each on 8 vCPUs (AMD EPYC).", "PBE0-D3(BJ) relaxations and vibrations, in the DFT code, 2 runs (15 to 17 atoms): 213 to 301 s each on 8 vCPUs (AMD EPYC).", "single points in four functionals, with PBE0's charges and bond orders, in the DFT code, 2 runs (15 to 17 atoms): 204 to 297 s each on 8 vCPUs (AMD EPYC).", "survey of the ways to fall apart, with the learned potential OrbMol-v2 (17 atoms): 55 s on 4 vCPUs (AMD EPYC).", "PBE0 single points without and with spin–orbit coupling, in the DFT code (17 atoms): 14 s on 8 vCPUs (AMD EPYC).", "CCSD(T) in a triple-zeta basis, and MP2 in a quadruple-zeta one, in the DFT code (17 atoms): 420 s on 32 vCPUs (AMD EPYC).", "PBE0 single points without and with spin–orbit coupling, in the DFT code, 4 runs (2 to 15 atoms): 4 to 26 s each on 4 vCPUs (AMD EPYC).", "CCSD(T) in a triple-zeta basis, and MP2 in a quadruple-zeta one, in the DFT code, 2 runs (7 to 15 atoms): 66 to 370 s each on 16 vCPUs (AMD EPYC).", "PBE0-D3(BJ) relaxations and vibrations, in the DFT code, 3 runs (2 to 10 atoms): 9 to 2,728 s each on 4 vCPUs (AMD EPYC).", "single points in four functionals, with PBE0's charges and bond orders, in the DFT code, 4 runs (2 to 10 atoms): 7 to 179 s each on 4 vCPUs (AMD EPYC).", "CCSD(T) in a triple-zeta basis, and MP2 in a quadruple-zeta one, in the DFT code (2 atoms): 4 s on 4 vCPUs (AMD EPYC).", "CCSD(T) in a triple-zeta basis, and MP2 in a quadruple-zeta one, in the DFT code (10 atoms): 15 s on 8 vCPUs (AMD EPYC)."]}